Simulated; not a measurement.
{"formula": "Ba3B6O11F2", "space_group": "P2_1", "property": "Bader charges", "method": {"name": "r²SCAN, with Bader's analysis of the density", "program": "our DFT code", "known_error": "In our tests on over 100 crystals, our DFT code's and VASP's mean charges of an element differed by 0.01 e in the median, and by about 0.3 e at most, in perchlorates, where our DFT code's match a calculation with all the electrons."}, "notes": ["A Bader charge is not an oxidation state: in a salt it's usually smaller, and in an alloy it also counts how the atoms share the space.", "Our own script averages the atoms' charges, and gives any maximum of the density on a bond between two like atoms of a non-metal or metalloid to those atoms.", "The remaining notes are on the crystal's structure and ground state.", "The gap in r²SCAN is typically 20 to 30% too narrow, by our tests."], "values": {"mean_charges_e": {"Ba": 1.69, "B": 2.43, "O": -1.63, "F": -0.85}, "mean_basin_volumes_Å3": {"Ba": 24.0, "B": 1.3, "O": 13.7, "F": 17.6}}, "structure": {"cell": {"a": 6.571, "b": 8.521, "c": 9.696, "beta": 101.27}, "sites": [["Ba", "2a", 0.0054, 0, 0.2398], ["Ba", "2a", 0.4363, 0.1537, 0.9649], ["Ba", "2a", 0.4383, 0.6465, 0.4578], ["B", "2a", 0.0052, 0.3202, 0.4524], ["B", "2a", 0.0791, 0.6274, 0.1358], ["B", "2a", 0.0821, 0.8528, 0.9338], ["B", "2a", 0.0916, 0.0959, 0.6349], ["B", "2a", 0.289, 0.3818, 0.2026], ["B", "2a", 0.3091, 0.8596, 0.7335], ["O", "2a", 0.0067, 0.6761, 0.2648], ["O", "2a", 0.0538, 0.4765, 0.4483], ["O", "2a", 0.0578, 0.022, 0.9584], ["O", "2a", 0.1164, 0.2917, 0.1582], ["O", "2a", 0.1214, 0.773, 0.0692], ["O", "2a", 0.1415, 0.2207, 0.535], ["O", "2a", 0.1765, 0.7612, 0.6237], ["O", "2a", 0.2618, 0.8214, 0.8687], ["O", "2a", 0.2841, 0.5414, 0.1864], ["O", "2a", 0.2876, 0.0241, 0.6958], ["O", "2a", 0.4704, 0.307, 0.2637], ["F", "2a", 0.3583, 0.4359, 0.8874], ["F", "2a", 0.3675, 0.933, 0.3863]], "relaxed_in": "r²SCAN", "starting_structure": "a measured one from the Crystallography Open Database"}, "ground_state": {"method": "r²SCAN", "program": "our DFT code", "energy_above_hull_meV_per_atom": 0, "magnetic_order": "none"}, "run_times": {"this_property": ["Our DFT code, r²SCAN single point with Bader charges (44 atoms, 72 k-points): 37 s on 16 vCPUs (AMD EPYC)."]}}